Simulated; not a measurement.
{"formula": "BaCo2F6", "space_group": "P-31m", "property": "dielectric response", "method": {"name": "r²SCAN+U (U = 2.3 eV on Co) finite displacements for the vibrations and the Born charges, by forces and Berry phases, and HSE06 perturbation theory for the electronic permittivity, at 0 K, in its magnetic order", "program": "dft", "known_error": "In our tests of this method on magnetic insulators in which HSE06 gave a value, most of them with a U, the electronic permittivity was typically 5% from the measured one (12 crystals, whose mean errors reached 10%), and the static one typically 7% (15, many measured at room temperature, whose mean errors reached 21%)."}, "notes": ["Perturbation theory here doesn't take r²SCAN with spin, so the electronic permittivity is HSE06's, on the same structure.", "The indices and the reflectance, at normal incidence, hold well below the gap and above the vibrations, and the polarisability is by Clausius and Mossotti's relation. A single permittivity is a mean over directions, and the single index and the reflectance follow from the mean electronic permittivity. The principal indices are listed lowest first, and the birefringence is their spread.", "Tensors have x along a and y in the plane of a and b, and a Born tensor is that of the atom at its site's listed position, with a row for each direction of the field.", "The listed frequencies are harmonic, at Γ and transverse, with each degenerate set given once. Stability away from Γ wasn't calculated.", "The remaining notes are on the crystal's structure and ground state.", "In our tests on five chlorides and bromides, the gap in r²SCAN with a U was up to 1.5 eV too narrow. We have tested no fluoride, whose gap may be several eV too narrow.", "r²SCAN+U can choose the wrong magnetic order, or give one to a crystal that really has none."], "caution": "The crystal's structure or ground state is in some doubt; see the notes after the results.", "structure": {"cell": {"a": 5.423, "c": 5.557}, "sites": [["Ba", "1a", 0, 0, 0], ["Co", "2d", "1/3", "2/3", 0.5], ["F", "6k", 0.368, 0, 0.3002]], "relaxed_in": "r²SCAN+U (U = 2.3 eV on Co)", "starting_structure": "a calculated one from the Alexandria database"}, "values": {"static_permittivity": 7.44, "electronic_permittivity": 2.17, "ionic_permittivity": 5.27, "refractive_index": 1.47, "principal_refractive_indices": [1.463, 1.479, 1.479], "birefringence": 0.016, "reflectance_below_the_gap": 0.037, "electronic_polarisability_Å3_per_formula_unit": 9.49, "static_permittivity_tensor": [[6.59, 0, 0], [0, 6.59, 0], [0, 0, 9.15]], "electronic_permittivity_tensor": [[2.19, 0, 0], [0, 2.19, 0], [0, 0, 2.14]], "born_charges_e": [{"site": "Ba", "mean": 2.66, "tensor": [[2.47, 0, 0], [0, 2.47, 0], [0, 0, 3.03]]}, {"site": "Co", "mean": 2.11, "tensor": [[2.24, 0, 0], [0, 2.24, 0], [0, 0, 1.86]]}, {"site": "F", "mean": -1.15, "tensor": [[-1.04, 0, -0.4], [0, -1.28, 0], [-0.43, 0, -1.12]]}], "infrared_active_frequencies_cm-1": [72, 100, 174, 205, 299, 345, 346], "permittivity_that_each_adds": [1.75, 1.69, 0.11, 0.07, 0.0, 1.13, 0.52], "other_optical_frequencies_cm-1": [102, 130, 196, 241, 261, 341, 398, 407, 448], "highest_polar_longitudinal_frequency_cm-1": 467}, "ground_state": {"method": "r²SCAN+U", "program": "dft", "energy_above_hull_meV_per_atom": 34, "magnetic_order": "ferromagnetic", "kind_of_order_is_decided_in_this_method": false}, "notes_on_the_results": {"notes": ["Of the 5.27 that the ions add to the mean permittivity, 1.75 comes from the vibration at 72 cm⁻¹ (kinetic energy 65% F and 34% Ba), 1.69 from that at 100 cm⁻¹ (56% Ba, 31% F and 12% Co) and 1.13 from that at 345 cm⁻¹ (64% F and 36% Co). The polar vibrations' mean frequency, weighted by what each adds and taken over inverse squares, is 100 cm⁻¹.", "The lowest optical vibration's kinetic energy is 65% F and 34% Ba, and the highest one's 100% F.", "The structure's symmetry forbids piezoelectricity.", "For comparison, the crystal was relaxed again and calculated wholly in PBEsol, with a U of 3.32 eV on Co. Its volume there is 1.4% smaller. Its gap on the k-mesh is then 3.32 eV. That gives a mean electronic permittivity of 2.41 and a static one of 7.76, with the lowest vibration at 75 cm⁻¹. That relaxation, and any run in PBEsol with phonons or Berry phases, count in this record's times, but not in its values.", "The remaining notes are on the crystal's structure and ground state.", "The magnetic order is undecided, since the lowest states are too close to rank with confidence."]}, "run_times": {"this_property": ["r²SCAN+U finite-difference Γ-point phonons with their ground state (9 atoms, 81 k-points, spin-polarised): 2.1 min on 16 vCPUs (AMD EPYC).", "r²SCAN+U single point with Berry-phase polarisation, 7 runs (9 atoms, 100 k-points, spin-polarised): 14 to 71 s each on 4 vCPUs (AMD EPYC), summing to 4.2 min.", "HSE06 single point (9 atoms, 3×3×3 k-mesh, spin-polarised): 32 s on 16 vCPUs (AMD EPYC).", "HSE06 DFPT permittivity and Born charges with their ground state (9 atoms, 3×3×3 k-mesh, further k-points of its own for the field's response, spin-polarised): 86 s on 16 vCPUs (AMD EPYC).", "PBEsol+U single point, 5 runs (9 atoms, spin-polarised): from 7 s (4×4×4 k-mesh, light settings) to 15 s (7×7×7 k-mesh) on 4 vCPUs (AMD EPYC), summing to 47 s.", "PBEsol+U search for the lowest filling of the orbitals, 2 runs (9 atoms, 3×3×3 k-mesh, spin-polarised, light settings): 5 to 12 s each on 4 vCPUs (AMD EPYC).", "PBEsol+U relaxation (9 atoms, 81 k-points, spin-polarised, 5 steps): 12 s on 4 vCPUs (AMD EPYC).", "PBEsol+U single point with band energies, 3 runs (9 atoms, 7×7×7 k-mesh, spin-polarised): from 18 s (bands at 16 k-points) to 27 s (bands at 67 k-points) on 4 vCPUs (AMD EPYC), summing to 67 s.", "PBEsol+U DFPT Γ-point phonons, permittivity and Born charges with their ground state (9 atoms, 81 k-points, spin-polarised): 1.8 min on 16 vCPUs (AMD EPYC).", "Together these used 2.0 vCPU-hours."]}}